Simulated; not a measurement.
{"formula": "GaBr3", "space_group": "P2_1/c", "property": "relaxed structure and ground state", "method": {"name": "LDA", "program": "dft", "in_general": "The crystal is relaxed with density functional theory in a plane-wave PAW code, using LDA, the local density approximation, with spin. DFT starts from a learned potential's guess (PET-MAD or PET-OMat) where that lies near the starting structure, and from the starting structure too where the guess goes far. A few collinear magnetic orders are tried wherever a moment survives, and the relaxation keeps the starting symmetry unless such an order lowers it. All this is at 0 K, for perfectly ordered crystals, without zero-point energy, spin–orbit coupling, a Hubbard U or long-range dispersion forces.", "caveats": ["Its PAW files were made for PBE, and in tests two programs' LDA formation energies typically differed by 0.01 eV per atom, and by 0.02 in oxides."]}, "structure": {"cell": {"a": 8.583, "b": 5.358, "c": 10.546, "beta": 107.53}, "sites": [["Ga", "4e", 0.2039, 0.0013, 0.0501], ["Br", "4e", 0.0007, 0.7326, 0.3796], ["Br", "4e", 0.335, 0.2382, 0.4482], ["Br", "4e", 0.335, 0.7589, 0.7166]], "relaxed_in": "LDA", "starting_structure": "a measured one from the Crystallography Open Database", "before_relaxation": {"space_group": "P2_1/c", "cell": {"a": 8.874, "b": 5.637, "c": 11.006, "beta": 107.81}, "sites": [["Ga", "4e", 0.2005, 0.0022, 0.0496], ["Br", "4e", 0.0014, 0.7233, 0.385], ["Br", "4e", 0.3276, 0.2485, 0.4531], ["Br", "4e", 0.3297, 0.7439, 0.7096]]}}, "values": {"volume_Å3_per_atom": 28.9, "density_g_per_cm3": 4.44, "formation_energy_eV_per_atom": -0.743, "band_gap_eV": 2.89, "least_direct_gap_eV": 2.89, "magnetic_order": "none"}, "measured": ["Measured at an unlisted temperature: a = 8.874 Å, b = 5.637 Å, c = 11.006 Å and β = 107.81° (Zeitschrift für Kristallographie 219, 88, 2004; COD 8103998). The relaxed volume is 11.8% smaller. In the measured cell, the relaxed fractional coordinates put every atom within 0.12 Å of its measured place."], "notes_on_the_results": {"notes": ["Relaxed GaBr₃: space group P2_1/c, 16 atoms in the primitive cell, 28.90 Å³ per atom, 4.44 g/cm³", "Neighbours: Ga has 4 Br (2 at 2.26 and 2 at 2.44 Å) [GaBr₄ tetrahedron, angles 94 to 123°]. Br1 has 2 Ga at 2.44 Å (86° apart). Br2 has 1 Ga at 2.26 Å. Br3 has 1 Ga at 2.26 Å. The shortest Ga–Ga distance is 3.34 Å.", "The strongest bonds, judged by their lengths, form separate Ga₂Br₆ groups, and the shortest contact between those is Br–Br at 3.61 Å.", "Formation energy: −0.743 eV per atom, from α-Ga (space group Cmce) and solid Br₂ (space group Cmce).", "Magnetism: no moments survive from a start with parallel spins.", "Band gap (LDA): 2.89 eV, direct, at Γ. The valence bands are as high at a point near k = (0.4, 0.39, 0.23), to within 0.01 eV. Here k is in the reciprocal axes of the conventional cell."]}, "run_times": {"this_calculation": ["LDA single point (16 atoms, 24 k-points, spin-polarised): 9 s on 4 vCPUs (AMD EPYC).", "LDA relaxation (16 atoms, 24 k-points, 8 steps): 16 s on 4 vCPUs (AMD EPYC).", "LDA relaxation (16 atoms, 96 k-points, 2 steps): 10 s on 16 vCPUs (Intel Xeon).", "LDA single point with band energies (16 atoms, 24 k-points, bands at 57 k-points): 5 s on 16 vCPUs (AMD EPYC).", "LDA single point with band energies (16 atoms, 24 k-points, bands at 40 k-points): 13 s on 4 vCPUs (AMD EPYC).", "Together these used 6.5 vCPU-minutes."]}}